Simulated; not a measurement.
{"formula": "Ag3ZnF7", "space_group": "Cm", "property": "surface energy and band edges", "of": {"face": "(0 0 1)", "terminations": ["half a plane of F, with F at 0.10 Å beneath it as cut", "half a plane of F, with 2 Ag at 1.31 Å beneath it as cut"]}, "method": {"name": "r²SCAN on a slab", "program": "dft"}, "notes": ["The cut leaves half of one plane on each side, and a face that ends in a whole plane can have very different values.", "The cut breaks 17.0 Ag–F (2.09 to 2.64 Å) and 3.4 Zn–F (2.06 Å) bonds per nm², for the two new faces together.", "The slab's two sides differ, so its energy and stress are their means, and any pair of numbers is in the order of the terminations.", "The slab is bare and stoichiometric. A learned potential (PET-OMat) chose its cut and starting positions, from which r²SCAN relaxed it, with its middle held.", "The remaining notes are on the crystal's structure and ground state.", "r²SCAN can choose the wrong magnetic order, or give one to a crystal that really has none."], "caution": "Some of these results are doubtful; see the notes after them.", "values": {"mean_surface_energy_J_per_m2": null, "ionisation_energy_eV": null, "electron_affinity_eV": null}, "structure": {"cell": {"a": 7.563, "b": 7.767, "c": 5.572, "beta": 114.2}, "sites": [["Ag", "2a", 0, 0, 0], ["Ag", "4b", 0.0077, 0.2745, 0.5018], ["Zn", "2a", 0.5036, 0, 0.9999], ["F", "2a", 0.3341, 0, 0.1947], ["F", "2a", 0.6621, 0, 0.778], ["F", "2a", 0.9959, 0, 0.4585], ["F", "4b", 0.1429, 0.3019, 0.2446], ["F", "4b", 0.3713, 0.2045, 0.7591]], "relaxed_in": "r²SCAN", "starting_structure": "a calculated one from the Alexandria database", "slab": {"atoms": 33, "thickness_A": 15.2, "surface_cell": {"a": 5.42, "b": 5.42, "gamma": 88.5}}}, "ground_state": {"method": "r²SCAN", "program": "dft", "energy_above_hull_meV_per_atom": 63, "magnetic_order": "antiferromagnetic"}, "notes_on_the_results": {"notes": ["Those differ slightly, which adds to the error of any difference between the runs, and can by itself fail a check.", "More than 3.5 Å below the face, neighbouring atoms move 0.5 Å against each other as the slab relaxes, so it may no longer be a piece of this crystal. So its figures are unreliable, and none is given as a value.", "The remaining notes are on the crystal's structure and ground state.", "Started from a learned potential's guess instead, DFT relaxes the crystal into another form, with space group P-1 and 13.65 Å³ per atom, which is 5 meV per atom lower.", "Without a U, the gap in r²SCAN of a compound with moments on an open d shell can be several times too narrow."], "on_the_method": {"known_error": "None applies, since it gives no value."}}, "run_times": {"this_property": ["The learned potential PET-OMat, first guess at the structure, which DFT may not use (11 atoms): 13 s on 4 vCPUs (AMD EPYC).", "The learned potential PET-OMat, screening and relaxations of candidate slabs, 3 runs (at most 96 atoms): from 1.7 min (1 face) to 6.3 min (13 faces) on 16 vCPUs (Intel Xeon), summing to 10 min.", "r²SCAN single point, 31 runs (spin-polarised): from 17 s (11 atoms, 240 k-points) to 28 min (132 atoms, 12 k-points, cell with vacuum) on 16 vCPUs, summing to 4.6 h.", "r²SCAN single point (132 atoms, 35 k-points, spin-polarised, cell with vacuum): 19 min on 32 vCPUs (Intel Xeon).", "r²SCAN relaxation in a fixed cell, 13 runs (spin-polarised, cell with vacuum): from 3.0 min (33 atoms, 49 k-points, 3 steps) to 20 min (66 atoms, 35 k-points, 6 steps) on 16 vCPUs (Intel Xeon), summing to 2.4 h.", "r²SCAN relaxation in a fixed cell (132 atoms, 20 k-points, spin-polarised, cell with vacuum, 9 steps): 36 min on 32 vCPUs (Intel Xeon).", "r²SCAN single point with band energies, 3 runs (spin-polarised): from 15 s (11 atoms, 147 k-points, bands at 1 k-point) to 26 min (66 atoms, 70 k-points, bands at 29 k-points, cell with vacuum) on 16 vCPUs (Intel Xeon), summing to 39 min.", "r²SCAN single point with band energies (132 atoms, 35 k-points, bands at 17 k-points, spin-polarised, cell with vacuum): 32 min on 32 vCPUs (Intel Xeon).", "r²SCAN single point with band energies (11 atoms, 48 k-points, bands at 1 k-point, spin-polarised): 26 s on 4 vCPUs (Intel Xeon).", "r²SCAN single point (132 atoms, 35 k-points, spin-polarised, cell with vacuum): 76 min on 32 vCPUs (Intel Xeon).", "r²SCAN relaxation in a fixed cell, with its SCF unconverged (33 atoms, 25 k-points, spin-polarised, cell with vacuum): 13 min on 16 vCPUs (Intel Xeon).", "r²SCAN relaxation in a fixed cell (33 atoms, 25 k-points, spin-polarised, cell with vacuum, 17 steps): 96 min on 32 vCPUs (Intel Xeon).", "HSE06 single point with band energies (11 atoms, 48 k-points, bands at 4 k-points, spin-polarised): 42 s on 16 vCPUs (Intel Xeon).", "Together these used 269 vCPU-hours.", "These runs were for 6 cuts of its faces together."]}}